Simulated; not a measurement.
{"formula": "InAl2P3", "space_group": "Cc", "property": "point defect", "of": {"defect": "P vacancy", "site": ["P", "4a", 0.137, 0.093, 0.3906]}, "method": {"name": "DD-RSH-CAM supercell at one k-point, with the atoms held where r²SCAN left them after a search in PBEsol, and corrected for its size", "program": "VASP 6.6.1, with our DFT code for the band gap and the permittivities, and pydefect 0.10.1 for the correction", "known_error": "Seven anion vacancies' levels were 0.2 eV from measured ones on average."}, "notes": ["The remaining notes are on the crystal's structure and ground state.", "The gap in r²SCAN is typically 20 to 30% too narrow, by our tests."], "caution": "Some of these results are doubtful; see the notes after them.", "values": {"host_band_gap_eV": 2.46, "stable_charges": [3, 1, 0, -1], "transition_levels": [{"charges": "+3/+1", "above_valence_band_eV": 0.3, "below_conduction_band_eV": 2.17}, {"charges": "+1/0", "above_valence_band_eV": 1.55, "below_conduction_band_eV": 0.92}, {"charges": "0/-1", "above_valence_band_eV": 1.58, "below_conduction_band_eV": 0.89}]}, "structure": {"cell": {"a": 6.87, "b": 11.917, "c": 6.865, "beta": 109.34}, "sites": [["In", "4a", 0, 0.0863, 0], ["Al", "4a", 0.0002, 0.4172, 1], ["Al", "4a", 0.0007, 0.2535, 0.5006], ["P", "4a", 0.1067, 0.4179, 0.3672], ["P", "4a", 0.1331, 0.2609, 0.869], ["P", "4a", 0.137, 0.093, 0.3906]], "relaxed_in": "r²SCAN", "starting_structure": "a calculated one from the Alexandria database"}, "ground_state": {"method": "r²SCAN", "program": "our DFT code", "energy_above_hull_meV_per_atom": 3, "magnetic_order": "none"}, "notes_on_the_results": {"notes": ["Charges from +3 to −3 were calculated, in a supercell of 48 atoms whose images lie 10.5 Å apart. There, at one mean-value k-point, away from Γ, VASP relaxed 21 defect structures with PBEsol, and then, with r²SCAN, the best at each charge that the defect held. A relaxation stops, often at its first step in the second functional, once it is predicted to gain under 4 meV more in the first or 8 meV in the second, and that gain is counted. One that runs out of steps may have up to 50 meV left. The size correction (after Kumagai and Oba) uses a static permittivity of 10.4 to 10.5 by axis. Of three sites it is on the one that is lowest at a charge of +3, by 0.24 and 0.28 eV in PBEsol. Its other charges were started only there, and on another site its levels may differ.", "VASP then ran DD-RSH-CAM on seven of the defect's structures and on the perfect cell, with the atoms held. Those are the states that were stable in r²SCAN or might become so, and the hybrid hasn't tested any other charge. The valence-band top is the perfect cell's highest level, moved by r²SCAN's step from its k-point to the true top, and the gap of 2.5 eV is DD-RSH-CAM's by our DFT code. DD-RSH-CAM's share of exact exchange falls from 100% at short range to 12% at long range, which is the inverse of the crystal's electronic permittivity, and is half way between at 0.4 Å.", "As the Fermi level rises through the gap, the defect's charge goes from +3 to +1, then 0, then −1. (+3/+1) lies 0.30 eV above the valence-band top and 2.17 eV below the conduction-band bottom. It takes more than one electron at once (negative U), and there the charge +2 lies 0.17 eV higher. (+1/0) lies 1.55 eV above the valence-band top and 0.92 eV below the conduction-band bottom. (0/−1) lies 1.58 eV above the valence-band top and 0.89 eV below the conduction-band bottom.", "Counting from the valence-band top, the study from r²SCAN's energies, in HSE06's gap of 2.3 eV, has (+3/+1) at 0.18 eV; (+1/0) at 1.43 eV; (0/−1) at 1.52 eV. That puts (+3/+1) 2.14 eV, (+1/0) 0.89 eV and (0/−1) 0.80 eV below HSE06's conduction-band bottom.", "At a charge of +3, its 2 nearest Al (at first 2.36 Å away) move about 0.55 Å outwards, and its 2 nearest In (at first 2.54 Å away) move about 0.5 Å outwards. At a charge of +1, its 2 nearest Al (at first 2.36 Å away) move by 0.2 to 0.4 Å outwards, and its 2 nearest In (at first 2.54 Å away) move about 0.4 Å inwards. At a charge of 0, with one unpaired electron and 55% of the atoms' spin on one In and one Al, its 2 nearest Al (at first 2.36 Å away) move about 0.05 Å outwards, and its 2 nearest In (at first 2.54 Å away) move by 0.2 to 0.7 Å inwards. At a charge of −1, its 2 nearest Al (at first 2.36 Å away) move about 0.15 Å inwards, and its 2 nearest In (at first 2.54 Å away) move about 0.5 Å inwards.", "That near the valence-band top, and at so high a charge, (+3/+1) may not lie in the gap at all, given the error of the correction for the cell's size.", "The charge 0 is stable by only 0.02 eV, which is within this method's error, so it may not be stable at all."]}, "run_times": {"this_property": ["Our DFT code, r²SCAN DFPT permittivity and Born charges with their ground state (12 atoms, 4×4×4 k-mesh, 6×6×6 k-mesh for the density and further k-points of its own for the field's response): 79 s on 16 vCPUs (AMD EPYC).", "Our DFT code, RPA@r²SCAN dielectric matrix at one q-point with its ground state (12 atoms, 3 k-points, 1,106 empty bands, 150 eV screening cutoff): 45 s on 16 vCPUs (AMD EPYC).", "Our DFT code, DD-RSH-CAM single point (12 atoms, 36 k-points): 57 s on 16 vCPUs (Intel Xeon 6975P-C).", "Our DFT code, r²SCAN single point (12 atoms, 36 k-points): 9 s on 4 vCPUs (Intel Xeon 6975P-C).", "Our DFT code, HSE06 single point (12 atoms, 36 k-points): 42 s on 16 vCPUs (AMD EPYC).", "Our DFT code, r²SCAN single point with band energies (12 atoms, 80 k-points, bands at 4 k-points): 13 s on 4 vCPUs (Intel Xeon Platinum 8375C).", "Our DFT code, r²SCAN DFPT Γ-point phonons, permittivity and Born charges with their ground state (12 atoms, 4×4×4 k-mesh, 6×6×6 k-mesh for the density and further k-points of its own for the field's response): 7 s on one H100 GPU.", "pydefect, finite-size charge corrections, 30 runs: 2 s each on 4 vCPUs, summing to 60 s.", "Its runs, timed or not, include those on the perfect crystal, and the semilocal search for the defect's structures."]}}